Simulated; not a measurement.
{"material": "amorphous Si₆₃Al₁₅Sr₁₂Li₁₀ oxide", "nominal_atomic_percent": {"Al": 5.65, "Li": 3.77, "O": 62.34, "Si": 23.73, "Sr": 4.52}, "how_its_cells_were_made": "The learned potential PET-MAD-S 1.6 cooled 6 melts of about 101 atoms (starting temperature 4200 to 4500 K) at 120 K/ps, with its pressure corrected to DFT's, to 45% of their starting temperature, and then to 300 K in a few ps. VASP, in r²SCAN+rVV10 without spin, then relaxed each glass's atoms and volume at 0 K. Springs kept the hot anions from pairing. So fast a quench leaves more disorder than a real glass has, and the composition may really crystallise or unmix.", "cell": "Number 6 of 6. One cell's values scatter about the glass's.", "atoms_in_the_cell": {"Al": 6, "Li": 4, "O": 63, "Si": 24, "Sr": 4}, "structure": {"method": "A learned potential's quench, last relaxed in r²SCAN+rVV10 by our DFT code.", "cubic_cell_side_angstrom": 11.112, "positions_angstrom": {"Al": [[0.92, 0.81, 0.69], [2.49, 1.31, 5.48], [9.93, 3.19, 0.1], [8.97, 10.68, 6.8], [10.29, 9.39, 0.18], [6.93, 5.49, 5.65]], "Li": [[7.21, 5.58, 8.75], [0.32, 6.34, 0.74], [4.94, 8.79, 4.6], [5.77, 9.59, 1.81]], "O": [[3.47, 11.0, 10.83], [4.06, 2.82, 2.66], [10.22, 0.78, 5.78], [10.32, 7.91, 1.18], [2.52, 6.9, 1.3], [3.13, 6.67, 8.03], [7.78, 9.33, 7.51], [1.13, 7.09, 5.57], [8.32, 6.44, 2.15], [9.03, 10.55, 0.75], [5.83, 6.04, 4.38], [1.56, 3.5, 2.41], [9.55, 7.47, 7.47], [3.32, 5.11, 3.74], [4.61, 10.32, 8.63], [1.45, 8.45, 3.23], [10.81, 3.45, 5.21], [8.68, 8.95, 2.98], [7.92, 7.99, 5.24], [6.27, 9.52, 3.6], [8.59, 5.1, 5.25], [4.78, 0.4, 1.93], [8.15, 10.57, 5.2], [10.42, 7.09, 3.67], [2.58, 9.14, 7.32], [6.18, 1.74, 3.73], [2.55, 3.02, 4.89], [3.96, 0.84, 4.48], [4.88, 5.84, 1.79], [2.82, 4.25, 8.63], [6.16, 3.99, 6.18], [4.18, 6.15, 10.33], [1.31, 0.43, 4.56], [7.12, 6.56, 7.12], [4.96, 9.66, 6.15], [3.27, 0.49, 6.86], [10.38, 10.0, 7.62], [9.62, 8.78, 9.79], [8.69, 4.34, 0.51], [0.54, 10.41, 0.01], [8.16, 0.89, 7.83], [1.67, 2.22, 11.03], [9.28, 2.26, 9.89], [10.85, 9.41, 4.88], [10.47, 1.7, 1.08], [2.11, 0.53, 1.92], [7.18, 3.97, 2.6], [10.19, 0.18, 3.13], [3.46, 9.33, 1.72], [3.08, 8.59, 9.84], [5.21, 2.22, 7.95], [1.27, 2.09, 6.83], [9.89, 2.82, 7.45], [8.08, 1.51, 2.03], [3.92, 7.56, 3.49], [0.22, 4.31, 0.27], [5.36, 4.92, 8.49], [9.71, 4.35, 2.95], [8.49, 2.59, 4.44], [5.57, 9.37, 10.9], [0.75, 7.88, 8.7], [7.5, 3.5, 8.39], [2.93, 4.44, 0.5]], "Si": [[2.35, 8.06, 8.47], [8.68, 2.35, 8.41], [7.7, 9.3, 4.25], [8.45, 4.83, 2.01], [4.67, 1.42, 3.2], [10.39, 8.57, 8.36], [3.67, 5.85, 0.7], [9.41, 3.96, 4.52], [2.77, 8.07, 2.45], [8.06, 7.86, 6.86], [5.96, 3.57, 7.71], [9.4, 0.62, 1.79], [10.88, 2.22, 6.33], [3.85, 10.12, 7.15], [10.96, 10.98, 4.53], [3.37, 10.9, 1.35], [7.49, 2.48, 3.18], [2.84, 3.57, 3.42], [4.61, 6.06, 3.4], [3.84, 5.43, 8.89], [0.44, 7.96, 4.46], [1.59, 3.6, 0.78], [4.24, 9.71, 10.09], [9.42, 7.61, 2.51]], "Sr": [[6.03, 0.74, 6.03], [1.74, 4.97, 6.35], [2.96, 1.85, 8.87], [7.51, 10.27, 9.75]]}}, "density": {"method": "The volume that VASP's r²SCAN+rVV10 gave after the learned potential's quench.", "known_error": "It was 4% from the measured density (root mean square) in 45 oxide glasses and dense films.", "g_per_cm3": 2.69}, "thermal_conductivity": {"method": "Calculated by the harmonic theory of Allen and Feldman, in r²SCAN+rVV10 without spin, by our plane-wave PAW DFT code. That relaxed the cell's atoms again at its volume, to 0.003 eV/Å, and found its force constants by perturbation theory, at 500 eV and Γ. They were interpolated to 4×4×4 wavevectors, with the long-ranged forces of the Born charges. A mode's diffusivity sums its couplings to the others by the heat flux, and we gave that sum's delta function a Gaussian's standard deviation of 1.4 meV, which is four spacings of the lower half of the modes. The modes have Bose–Einstein statistics, and the structure is frozen at every temperature. Anharmonicity, the long free paths of sound waves, any electrons' heat and a film's interfaces are left out.", "known_error": "It usually reads low, and it failed its check on films. For about 55 bulk oxide glasses at room temperature, it gave a median 0.8 of the measured value, and 0.65 to 1.1 for eight in ten. About a quarter of those were measured as diffusivities, which we multiplied by our own heat capacities. For 19 oxide and nitride films the median was 0.8 too, but that range was 0.5 to 1.6, and it predicted the changes between one laboratory's films no better than assuming none. In–Zn and In–Ga–Zn oxides read 0.45 to 0.75, and no oxide of Hf or Zr could be checked. Other temperatures are nearly unchecked, and the cold values can be much lower still, as Si₃N₄'s was at 100 K.", "at_300_k_w_per_m_k": 0.814, "along_x_y_and_z_at_300_k_w_per_m_k": [0.781, 0.849, 0.813], "by_temperature_w_per_m_k": {"100 K": 0.394, "150 K": 0.554, "200 K": 0.668, "250 K": 0.751, "300 K": 0.814, "400 K": 0.902, "500 K": 0.957, "600 K": 0.994}}, "dielectric_response": {"method": "Perturbation theory in r²SCAN+rVV10 by our DFT code, on a shifted 2×2×2 mesh, with the ions' part from the harmonic modes at Γ. One soft mode can dominate that part in a cell.", "known_error": "These weren't themselves checked against measurements. In 356 oxide cells both constants were a median 2% above those of a method in VASP, whose static constant erred by about 25% against measured oxides. That one was 1.6 to 1.8 times too high for five of nine films with much La or Zr, and only 0.4 to 0.6 of the four highest measured constants, those of Nb₂O₅, SrTa₂O₆, LaLuO₃ and a bismuth borate.", "electronic_dielectric_constant": 2.38, "static_dielectric_constant": 5.79, "mean_born_charges_e": {"Al": 2.68, "Li": 1.09, "O": -1.66, "Si": 3.1, "Sr": 2.42}}, "run_times": ["r²SCAN+rVV10 relaxation, perturbation theory with a field and Allen–Feldman sums in our DFT code (101 atoms): 473 s on 16 vCPUs (AMD EPYC)."]}